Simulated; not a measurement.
{"formula": "SrNi(CN)4·5H2O", "space_group": "C2/m", "property": "refractive index and optical absorption", "method": {"name": "r²SCAN+rVV10 by independent particles, moved to HSE06's gap, without excitons, local fields, phonons or spin–orbit coupling", "program": "dft"}, "notes": ["Local fields would lower the index and the absorption most for light polarised perpendicular to its layers. In our tests on four layered semiconductors, that index less the one within the layers was 0.2 to 0.6 too high, so a large birefringence may be half the real one, and a small one many times too small or of the wrong sign.", "The onsets share the error of HSE06's gap. In our tests on eight compounds of Cr, Fe, Co or Ni without moments, HSE06's gap was always wider than the measured one, by 0.5 to 2.3 eV, about as much as it lay above plain r²SCAN's.", "Coordinates of k are in the reciprocal axes of the conventional cell.", "The remaining notes are on the crystal's structure and ground state.", "The gap in r²SCAN+rVV10 is typically 20 to 30% too narrow, by our tests."], "caution": "Some of these results are doubtful; see the notes after them.", "values": {"refractive_index_at_long_wavelengths": 1.64, "electronic_permittivity": 2.7, "refractive_index_at_589_nm": 1.67, "refractive_index_at_589_nm_by_polarisation": {"nearly perpendicular to the ab plane": 1.57, "along b": 1.72, "at 6° from a": 1.73}, "birefringence_at_long_wavelengths": 0.167, "birefringence_at_589_nm": 0.16, "abbe_number": 28, "onset_of_direct_absorption_at_1_per_μm_eV": 3.77, "onset_above_band_gap_eV": 0.0, "onset_of_direct_absorption_at_10_per_μm_eV": 3.82, "direct_absorption_at_589_nm_per_μm": 0, "efficiency_of_an_ideal_solar_cell_0.5_μm_thick_by_direct_absorption_percent": 0.3}, "structure": {"cell": {"a": 10.314, "b": 15.148, "c": 6.833, "beta": 97.12}, "sites": [["Sr", "4g", 0, 0.3716, 0], ["Ni", "2a", 0, 0, 0], ["Ni", "2c", 0, 0, 0.5], ["C", "4g", 0, 0.1208, 0], ["C", "4h", 0, 0.121, 0.5], ["C", "4i", 0.1733, 0, 0.9656], ["C", "4i", 0.173, 0, 0.4743], ["O", "4i", 0.4934, 0, 0.2515], ["O", "8j", 0.1533, 0.3193, 0.3156], ["O", "8j", 0.188, 0.3232, 0.802], ["N", "4g", 0, 0.1975, 0], ["N", "4h", 0, 0.1978, 0.5], ["N", "4i", 0.2845, 0, 0.9509], ["N", "4i", 0.2849, 0, 0.4654], ["H", "4i", 0.4165, 0, 0.3229], ["H", "4i", 0.4297, 0, 0.6495], ["H", "8j", 0.1024, 0.2789, 0.3889], ["H", "8j", 0.1901, 0.3619, 0.4125], ["H", "8j", 0.2157, 0.2641, 0.7692], ["H", "8j", 0.2307, 0.1465, 0.1574]], "relaxed_in": "r²SCAN+rVV10", "starting_structure": "a calculated one from the Open Quantum Materials Database"}, "ground_state": {"method": "r²SCAN+rVV10", "program": "dft", "energy_above_hull_meV_per_atom": 178, "magnetic_order": "none"}, "notes_on_the_results": {"notes": ["The shift to HSE06's gap, of 1.65 eV, is probably set by d or f levels. It would then be false for the other transitions, and this spectrum far from the real one.", "Every transition is moved up by 1.65 eV, which makes the least direct gap 3.77 eV, as in HSE06. That is also its band gap.", "The transition across r²SCAN+rVV10's least direct gap, at the zone-boundary point k = (0, 1, 0), is weak: its Kane energy 2|p|²/m is 0.70 eV, as a mean over polarisations. No transition at that point up to 3.0 eV higher has a mean Kane energy of 1 eV. But absorption is strong just above that gap, so the transition across the least direct gap doesn't describe the edge.", "Some polarisation reaches 1 per μm at 3.77 eV, and at 4.84 eV all of them do, a spread of 1.06 eV. The first polarisation lies perpendicular to the ab plane and the last along b, 90° apart.", "Up to 11 eV, the mean ε₂, smoothed by 0.1 eV, has 5 peaks, of which the lowest in energy and the most prominent are 0.95 at 3.9 eV, 2.6 at 7.8 eV, 4.9 at 8.9 eV and 3.0 at 10.0 eV.", "If this gap lies between the filled and the empty d levels of Ni, HSE06 may overstate it, since in pyrite it sets such levels over 1 eV farther apart than GW does (Zhang and Jiang, 2021, Front. Chem. 9, 747972). The onsets would then be too high, and the index too low."], "on_the_method": {"known_error": "In our test on pyrite, in which so large a shift was set by d levels, this method put the edge of absorption over 1 eV too high."}}, "run_times": {"this_property": ["HSE06 single point with band energies (50 atoms, 24 k-points, bands at 1 k-point): 33 s on 32 vCPUs (AMD EPYC).", "r²SCAN+rVV10 single point with independent-particle optics (50 atoms, 36 k-points, 249 bands, k·p interpolation between the k-points): 54 s on 16 vCPUs (AMD EPYC).", "r²SCAN+rVV10 single point with independent-particle optics (50 atoms, 36 k-points, 1 k-point for the optics, 86 empty bands): 31 s on 16 vCPUs (AMD EPYC).", "Together these used 40 vCPU-minutes."]}}